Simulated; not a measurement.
{"formula": "V3Cr2Ga", "space_group": "P4/mmm", "property": "altermagnetism and spin splitting", "method": {"name": "r²SCAN", "program": "dft", "known_error": "Its classing of a given order agreed with a second analysis for all 137 antiferromagnets in our tests, so it is as sure as the calculated order and structure."}, "notes": ["In the calculated order, spins are opposed in all of the Cr–V2 pairs at 2.52 Å and in all of the Cr–V1 pairs at 2.60 Å. An element's sites are numbered as they come in the structure. The real crystal's pattern can be another.", "The remaining notes are on the crystal's structure and ground state.", "r²SCAN puts the magnetic metals Cr, Fe and Co too low in energy beside many of their compounds, so one that has been made can seem unstable, most of all where that element is among its competing phases.", "r²SCAN can give a metal moments that are too large, or that the real one lacks, and can choose the wrong order."], "structure": {"cell": {"a": 3.037, "c": 8.658}, "sites": [["V", "1a", 0, 0, 0], ["V", "2g", 0, 0, 0.3213], ["Cr", "2h", 0.5, 0.5, 0.169], ["Ga", "1d", 0.5, 0.5, 0.5]], "relaxed_in": "r²SCAN", "starting_structure": "a calculated one from the Alexandria database"}, "values": {"is_altermagnet": false, "largest_spin_moment_within_a_sphere_μB": 1.57}, "ground_state": {"method": "r²SCAN", "program": "dft", "energy_above_hull_meV_per_atom": 87, "magnetic_order": "antiferromagnetic"}, "notes_on_the_results": {"notes": ["It isn't an altermagnet, since a translation takes one spin's atoms to the other's, which makes the two spins' bands the same at every k-point. None of the orders that were searched is one."]}}